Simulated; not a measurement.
{"series": "Loss of OiPr from Sn(OiPr)Z3 as a radical, in the gas", "what_changes": "the ligand Z, which stays", "about": "These values are gathered from the members' own records, and the series may have further members that aren't given here. A pair of members is compared in the methods that have both. The methods disagree on it if two put it in opposite orders, each by more than any stated margin, and it's otherwise too close to tell if one is within that margin. Signs are counted likewise. A percentage is null where the mean size is within the margin. Agreement between methods doesn't show that they're right.", "quantities": [{"quantity": "the reaction's enthalpy at 298 K, in kJ/mol", "methods_and_checks": ["Single points, in Gaussian bases, on PBE0-D3(BJ) structures, with shared vibrational and spin–orbit terms. CCSD(T) is in a triple-zeta basis, with MP2's correction to quadruple zeta. A member may never have been made. The check that follows covers only the members that are marked as within it. On 36 measured main-group bond enthalpies (nearly all to H, halogens or alkyls, and none of them to Ga or In), ωB97M-V is off by a mean of 10 kJ/mol (3.1%), and passes the marks that were set beforehand."], "members": [{"member": "SnH3(OiPr) (Z = H)", "ωB97M-V": 323.9, "PBE0-D3(BJ)": 309.1, "r²SCAN-D4": 304.1, "ωB97M(2)": 334.0, "CCSD(T)": 334.9}, {"member": "SnMe3(OiPr) (Z = Me)", "ωB97M-V": 347.8, "PBE0-D3(BJ)": 330.6, "r²SCAN-D4": 325.5, "ωB97M(2)": 357.0, "CCSD(T)": 359.3}, {"member": "SnCl3(OiPr) (Z = Cl)", "ωB97M-V": 308.1, "PBE0-D3(BJ)": 289.5, "r²SCAN-D4": 285.2, "ωB97M(2)": 322.5, "CCSD(T)": 323.3}, {"member": "Sn(NMe2)3(OiPr) (Z = NMe2, dimethylamido)", "ωB97M-V": 318.8, "PBE0-D3(BJ)": 288.7, "r²SCAN-D4": 266.7, "ωB97M(2)": 323.7, "CCSD(T)": 325.1}, {"member": "Sn(OiPr)4 (Z = OiPr, isopropoxo)", "ωB97M-V": 325.0, "PBE0-D3(BJ)": 302.6, "r²SCAN-D4": 292.3, "ωB97M(2)": 332.3}], "agreement": {"margin": 4.0, "all methods": {"on_each_member's_sign": {"agree": 5, "disagree": 0}, "on_each_pair's_order": {"agree": 8, "disagree": 1, "too_close_to_tell": 1}}, "PBE0-D3(BJ) against ωB97M-V": {"on_each_member's_sign": {"agree": 5, "disagree": 0}, "on_each_pair's_order": {"agree": 8, "disagree": 0, "too_close_to_tell": 2}, "mean_difference": -20.6, "mean_absolute_difference_as_percent_of_the_mean_size": 6.4, "mean_absolute_difference_in_changes_between_members_as_percent_of_their_mean_size": 41.8}, "r²SCAN-D4 against ωB97M-V": {"on_each_member's_sign": {"agree": 5, "disagree": 0}, "on_each_pair's_order": {"agree": 8, "disagree": 1, "too_close_to_tell": 1}, "mean_difference": -30.0, "mean_absolute_difference_as_percent_of_the_mean_size": 9.2, "mean_absolute_difference_in_changes_between_members_as_percent_of_their_mean_size": 87.6}, "ωB97M(2) against ωB97M-V": {"on_each_member's_sign": {"agree": 5, "disagree": 0}, "on_each_pair's_order": {"agree": 8, "disagree": 0, "too_close_to_tell": 2}, "mean_difference": 9.18, "mean_absolute_difference_as_percent_of_the_mean_size": 2.8, "mean_absolute_difference_in_changes_between_members_as_percent_of_their_mean_size": 25.5}, "CCSD(T) against ωB97M-V": {"on_each_member's_sign": {"agree": 4, "disagree": 0}, "on_each_pair's_order": {"agree": 5, "disagree": 0, "too_close_to_tell": 1}, "mean_difference": 11.0, "mean_absolute_difference_as_percent_of_the_mean_size": 3.4, "mean_absolute_difference_in_changes_between_members_as_percent_of_their_mean_size": 21.9}}}, {"quantity": "the length of the bond that breaks, in Å", "methods_and_checks": ["Relaxed in PBE0-D3(BJ), in the DFT code. On 33 measured gas-phase bond lengths, PBE0-D3(BJ) is off by a mean of 0.009 Å (0.5%), and passes the marks that were set beforehand."], "members": [{"member": "SnH3(OiPr) (Z = H)", "PBE0-D3(BJ)": 1.97}, {"member": "SnMe3(OiPr) (Z = Me)", "PBE0-D3(BJ)": 1.986}, {"member": "SnCl3(OiPr) (Z = Cl)", "PBE0-D3(BJ)": 1.93}, {"member": "Sn(NMe2)3(OiPr) (Z = NMe2, dimethylamido)", "PBE0-D3(BJ)": 1.97}, {"member": "Sn(OiPr)4 (Z = OiPr, isopropoxo)", "PBE0-D3(BJ)": 1.952}]}]}